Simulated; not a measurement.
{"formula": "CaMg9Au3", "space_group": "C2/m", "property": "Mössbauer parameters", "of": {"nucleus": "197Au"}, "method": {"name": "r²SCAN", "program": "dft", "known_error": "Those of linear gold(I) were 11 to 38% too small, and those of square-planar gold(III) up to 1.9 mm/s off, most of all where the measured one is near zero."}, "notes": ["Spin–orbit coupling is left out, which can move the gradients at and beside Au. In our tests it moved some heavy elements' by next to nothing, and Bi's in Bi₂Se₃ by over half.", "The line was fitted to shifts from −1.47 to +2.45 mm/s, so one outside that range may be further off."], "caution": "Some of these results are doubtful; see the notes after them.", "values": {"sites": {"Au1": {"isomer_shift_mm_per_s": null, "quadrupole_splitting_mm_per_s": -0.46, "Vzz_1e21_V_per_m2": -4.15, "asymmetry": 0.49, "Vzz_axis": "at 79° to its shortest bond (to Mg)"}, "Au2": {"isomer_shift_mm_per_s": null, "quadrupole_splitting_mm_per_s": -1.24, "Vzz_1e21_V_per_m2": -10.8, "asymmetry": 0.71, "Vzz_axis": "along a (towards a neighbouring Au)"}}}, "structure": {"cell": {"a": 5.655, "b": 13.895, "c": 7.504, "beta": 112.48}, "sites": [["Ca", "2a", 0, 0, 0], ["Mg", "2d", 0, 0.5, 0.5], ["Mg", "8j", 0.1152, 0.3899, 0.2122], ["Mg", "8j", 0.1613, 0.1762, 0.3355], ["Au", "2c", 0, 0, 0.5], ["Au", "4e", 0.25, 0.25, 0]], "relaxed_in": "r²SCAN", "starting_structure": "a calculated one from the Alexandria database"}, "ground_state": {"method": "r²SCAN", "program": "dft", "energy_above_hull_meV_per_atom": 81, "magnetic_order": "none"}, "notes_on_the_results": {"notes": ["The parameters are for atoms at rest. Velocities are for the γ ray of 77.3 keV. The splitting has the sign of eQVzz, for the ground level's tabulated quadrupole moment Q of +547 mb (Stone, IAEA, INDC(NDS)-0833, 2021). A site's number counts its element's sites in the structure's order.", "At Au1 the isomer shift comes out as +4.14 mm/s.", "At Au1, a coarser mesh of k-points changes the quadrupole splitting by 0.03 mm/s.", "At Au2 the isomer shift comes out as +3.34 mm/s.", "By Löwdin's projections in the DFT code, Au1's d orbitals hold 9.80 electrons, and dxy + dx²−y² − (dxz + dyz)/2 − dz² is 0.00, with z along the axis of Vzz; Au2's d orbitals hold 9.79 electrons, and dxy + dx²−y² − (dxz + dyz)/2 − dz² is +0.03, with z along the axis of Vzz. These counts move charge from anions to cations, so they compare only between sites with like neighbours, and to about 0.03 electron. A positive imbalance makes Vzz more positive, but uneven p orbitals, which aren't counted, often outweigh it.", "The isomer shift is against a source in Pt, from the density at the nucleus by a straight line that is fitted to the measured shifts of 12 sites. It misses those by nearly a fifth of their range, so the shift isn't given as a value."]}, "run_times": {"this_property": ["r²SCAN single point with electric field gradients (13 atoms, 756 k-points): 51 s on 16 vCPUs (Intel Xeon).", "r²SCAN single point with electric field gradients on a coarser k-mesh as a check (13 atoms, 375 k-points): 79 s on 4 vCPUs (Intel Xeon).", "r²SCAN single point (13 atoms, 375 k-points): 18 s on 16 vCPUs (AMD EPYC).", "Together these used 24 vCPU-minutes."]}}